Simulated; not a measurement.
{"formula": "Sr4Ag3Al", "space_group": "Pmm2", "property": "optical response and colour of a metal", "method": {"name": "r²SCAN", "program": "dft", "known_error": "In our tests on 21 metals, its reflectance near 633 nm missed the measured one by 4 percentage points in the median, but by 19 to 28 in copper, TiN and AuAl₂, and in an earlier test by 38 in VN."}, "notes": ["The spectrum is that of independent particles, without local fields or spin–orbit coupling. The free electrons' damping isn't calculated, but taken as 0.1 eV. The transitions between bands are smeared by 0.1 eV, and their lifetimes, which would smooth peaks and dips, are left out.", "A reflectance is a flat surface's at normal incidence, and the colour is that of its mirror reflection in daylight. They and ε are means over polarisations. The film is free-standing and has that mean ε, and the sunlight is AM1.5G. The sphere is far smaller than the wavelength, and a value for a range is a mean over photon energy.", "r²SCAN puts the filled d bands of Ag too high, so any transitions from them begin too low, in a true metal by some tenths of an eV.", "The lowest plasmon is taken as the first energy at which ε₁ rises through zero with an ε₂ under 2, or under 5 if that zero is sharp. The strongest peak of energy loss can lie far higher. Over 8 eV ε₁ often grazes zero, so the plasmon can be many eV wide, and another zero could have counted. Its energy hasn't been tested against measurement."], "structure": {"cell": {"a": 4.53, "b": 4.75, "c": 11.984}, "sites": [["Sr", "1a", 0, 0, 0], ["Sr", "1b", 0, 0.5, 0.2882], ["Sr", "1c", 0.5, 0, 0.5034], ["Sr", "1d", 0.5, 0.5, 0.7833], ["Ag", "1a", 0, 0, 0.7087], ["Ag", "1b", 0, 0.5, 0.576], ["Ag", "1c", 0.5, 0, 0.1973], ["Al", "1d", 0.5, 0.5, 0.0838]], "relaxed_in": "r²SCAN", "starting_structure": "a calculated one from the Alexandria database"}, "values": {"unscreened_plasma_energy_of_free_electrons_eV": 3.17, "least_unscreened_plasma_energy_over_polarisations_eV": 2.39, "polarisation_of_plasmon_and_onset": "along b", "lowest_plasmon_eV": 8.7, "interband_onset_eV": null, "reflectance_percent": {"450 nm": 51, "550 nm": 63, "633 nm": 61, "650 nm": 61}, "permittivity_at_633_nm": {"ε1": -7.2, "ε2": 9.6}, "interband_ε2": {"0.5 eV": 77, "0.75 eV": 43, "1 eV": 26, "1.25 eV": 18, "1.5 eV": 13, "2 eV": 9.2, "3 eV": 4.5, "5 eV": 3.1}, "plasmonic_quality_−ε1/ε2_at_633_nm": 0.75, "colour_CIELAB": {"L*": 83, "a*": -4, "b*": 8, "C*": 9}, "sunlight_absorbed_by_an_opaque_piece_percent": 34, "daylight_through_a_10_nm_film_percent": 46, "width_of_hyperbolic_range_eV": 0.0, "absorption_of_a_small_sphere_in_water_um2_per_um3": {"400 to 700 nm": 44, "700 to 1350 nm": 6.8}, "mean_interband_ε2_from_800_to_2500_nm": 31}, "ground_state": {"method": "r²SCAN", "program": "dft", "energy_above_hull_meV_per_atom": 36, "magnetic_order": "none"}, "notes_on_the_results": {"notes": ["The free electrons' plasma energy is 3.17 eV (3.2 along a, 3.7 along b and 2.4 along c). The plasmon is given for light polarised along b, where the crystal conducts best. That polarisation's ε₁ first rises through zero at 4.30 eV, but with an ε₂ of 2.6 that is too damped to count as a plasmon. With such a loss a zero counts only if its width is under a fifth of its energy, and this one's width is more than that energy. The lowest zero that is sharp, or has little loss, is the plasmon at 8.70 eV. By axis, the lowest plasmons are: none under 8 eV (a zero at 4.09 eV is too damped) along a, none under 8 eV (a zero at 4.30 eV is too damped) along b and 4.57 eV along c.", "Up to 8 eV, the mean ε₂ of the transitions between bands has a local peak of 3.4 at 5.3 eV. For light polarised along b, the ε₂ of the transitions between bands is already over 1 at 0.3 eV, the lowest energy that is looked at, so no onset is given. A clear window, in which it stays under 1 just above the plasmon, is looked for only where the plasmon lies under 5 eV.", "At 633 nm, by axis, ε is −4.5 + 7.7i along a, −9.1 + 9.2i along b and −8.1 + 12i along c. Depending on the polarisation, it reflects 54% along a, 67% along b and 62% along c, a contrast of 13 points.", "Between 0.5 and 5 eV, a small sphere of it in water absorbs with its most prominent peak at 3.52 eV, where its cross-section for each volume is 115 μm² per μm³ and ε is −3.1 + 2.6i for the polarisation that absorbs most. The sphere's plasmon needs ε₁ near −3.5 and a small ε₂.", "From 5.10 eV to 6.20 eV, ε₁ is negative for one polarisation and positive for another, and that is the widest of several such stretches. But to count as hyperbolic it has to be larger in size than ε₂ in both, and no such range is 0.05 eV wide. Within that stretch it comes nearest at 5.35 eV, where ε is 0.50 + 3.4i along a, −0.49 + 3.3i along b and 0.43 + 3.5i along c."]}, "run_times": {"this_property": ["r²SCAN single point with independent-particle optics (8 atoms, 240 k-points, 120-point k-mesh for the optics, 142 bands, k·p interpolation between the k-points): 75 s on 4 vCPUs (AMD EPYC)."]}}